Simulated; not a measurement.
{"formula": "Zr2B", "space_group": "R3m", "property": "electric field gradients and quadrupole couplings", "method": {"name": "r²SCAN", "program": "dft", "known_error": "In our tests on 74 crystals, 83 quadrupole couplings of various elements lay typically 10% from the measured ones, and within 25% four times in five, though small ones can be far off."}, "notes": ["The gradients are for atoms at rest. Vzz is the tensor's principal value of largest size. A coupling is the size of eQVzz/h, for the isotope's tabulated quadrupole moment Q (Stone, IAEA, INDC(NDS)-0833, 2021). A site's number counts its element's sites in the structure's order."], "caution": "Some of these results are doubtful; see the notes after them.", "structure": {"cell": {"a": 3.209, "c": 34.51}, "sites": [["Zr", "3a", 0, 0, 0], ["Zr", "3a", 0, 0, 0.0997], ["Zr", "3a", 0, 0, 0.2532], ["Zr", "3a", 0, 0, 0.5132], ["B", "3a", 0, 0, 0.3833], ["B", "3a", 0, 0, 0.7165]], "relaxed_in": "r²SCAN", "starting_structure": "a calculated one from the Alexandria database"}, "values": {"sites": {"Zr1": {"Vzz_1e21_V_per_m2": -1.11, "asymmetry": 0.0, "isotope": "91Zr", "quadrupole_coupling_size_MHz": 4.73, "highest_NQR_line_MHz": 1.42}, "Zr2": {"Vzz_1e21_V_per_m2": 0.82, "asymmetry": 0.0, "isotope": "91Zr", "quadrupole_coupling_size_MHz": 3.48, "highest_NQR_line_MHz": 1.04}, "Zr3": {"Vzz_1e21_V_per_m2": 3.27, "asymmetry": 0.0, "isotope": "91Zr", "quadrupole_coupling_size_MHz": 13.9, "highest_NQR_line_MHz": 4.18}, "Zr4": {"Vzz_1e21_V_per_m2": 2.29, "asymmetry": 0.0, "isotope": "91Zr", "quadrupole_coupling_size_MHz": 9.76, "highest_NQR_line_MHz": 2.93}, "B1": {"Vzz_1e21_V_per_m2": -0.19, "asymmetry": 0.0, "Vzz_axis": "along c", "isotope": "11B", "quadrupole_coupling_size_MHz": 0.184, "highest_NQR_line_MHz": 0.092}, "B2": {"Vzz_1e21_V_per_m2": -0.16, "asymmetry": 0.0, "Vzz_axis": "along c", "isotope": "11B", "quadrupole_coupling_size_MHz": 0.161, "highest_NQR_line_MHz": 0.081}}}, "ground_state": {"method": "r²SCAN", "program": "dft", "energy_above_hull_meV_per_atom": 47, "magnetic_order": "none"}, "notes_on_the_results": {"notes": ["By Löwdin's projections, B1's p orbital along the axis of Vzz holds 0.96 electrons, and the two across it 0.83 each on average; B2's p orbital along the axis of Vzz holds 0.94 electrons, and the two across it 0.84 each on average. These counts move charge from anions to cations, so they compare only between sites with like neighbours, and to about 0.03 electron. In our tests an imbalance of under 0.2 electron followed the gradient poorly.", "At Zr1, Zr2, Zr3 and Zr4, a coarser mesh of k-points may change the gradient by up to a quarter, or by 0.04 × 10²¹ V/m² where it is small.", "The remaining notes are on the crystal's structure and ground state.", "Another structure of this formula, one from Alexandria in space group R-3m, lies 15 meV per atom below the crystal."]}, "run_times": {"this_property": ["r²SCAN single point with electric field gradients (6 atoms, 4,563 k-points): 16 s on 16 vCPUs (AMD EPYC).", "r²SCAN single point with electric field gradients (6 atoms, 2,000 k-points): 26 s on 4 vCPUs (AMD EPYC).", "r²SCAN single point (6 atoms, 1,024 k-points): 17 s on 4 vCPUs (AMD EPYC).", "Together these used 7.1 vCPU-minutes."]}}